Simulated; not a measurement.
{"material": "amorphous Ge₃₃Se₃₆Te₃₁", "family": "infrared chalcogenide glasses", "design": {"base": "Ge", "second": "Te", "second_percent": 31, "third": "Se", "third_percent": 36, "fourth": null, "fourth_percent": 0}, "nominal_atomic_percent": {"Ge": 33.0, "Se": 36.0, "Te": 31.0}, "method": "One cell of this glass, which learned potentials quenched from the melt and DFT then relaxed. One cell's values scatter about the glass's. The melts were cooled under a load, which was chosen to bring six trial glasses near their measured densities. So fast a quench leaves more disorder than a real glass has, and the composition may really crystallise or unmix. VASP then calculated the cells in r²SCAN+rVV10 at one k-point, without spin. A cell counts as relaxed if no force is over 0.15 eV/Å. A learned potential proposes how the ions follow a strain or a field, and directions in which it slides are pinned. That can leave one cell's modulus a fifth too high. The moduli are Voigt's averages, an upper bound. Neighbours are counted within 0.4 Å of the sum of their covalent radii but not across four-membered rings, and their means are over the atoms. The mean bond length averages each kind of bond's median. The formation energy is from the elements' crystals and molecules, whose runs had their own cutoff and k-meshes, with no correction. The electrons' responses are plain r²SCAN's. The spectrum is of independent electrons on a finer mesh, with the empty bands raised by HSE06's shift. Tauc's line is fitted where α is 100,000 to 400,000 per cm. The index is at 1550 nm, from that spectrum alone. The index leaves out the defects' absorption, below the Tauc gap or under 0.25 eV in r²SCAN. A nearly gapless cell's index can be a fifth from the others'.", "check_against_measurements": {"summary": "Against measurements on chalcogenide films and glasses, this method's mean error, and its root-mean-square error in a change, were: density 3% low and 4% (32 cases, and 1 with no value); Young's modulus 14% low and 20% (32 cases); index 7% high and 11% (18 cases); dielectric constant κ 4% high and 24% (8 cases, and 2 with no value); Tauc gap 22% low and 29% (27 cases). Over amorphous materials of all sorts, they were 1% high and 2% for 50 bond lengths, and 1% high and 13% for 53 coordination numbers. Between like materials the Tauc gap did no better than predicting no change. There were too few cases to judge dielectric constant κ. No formation energy or thermal conductivity was compared.", "properties": {"density": {"bar": "met", "least_change_taken_as_resolved": "10%"}, "Young's modulus": {"bar": "missed, with an error in a change of 20%, against a bar of 13% and 44% for predicting no change", "least_change_taken_as_resolved": "22%"}, "refractive index": {"bar": "missed, with an error in a change of 11%, against a bar of 3.5% and 22% for predicting no change", "least_change_taken_as_resolved": "13%"}, "mean bond length": {"bar": "missed, with an error in a change of 2.7% among films, against a bar of 2% and 22% for predicting no change", "least_change_taken_as_resolved": "4%"}, "mean coordination number": {"bar": "missed, with an error in a change of 13% (15% among films), against a bar of 10% and 69% for predicting no change", "least_change_taken_as_resolved": "17%"}}, "failed": {"Tauc gap, between like materials": "an error in a change of 29%, against a bar of 9% and 24% for predicting no change"}}, "atoms_in_the_cell": {"Ge": 33, "Se": 36, "Te": 31}, "density_g_per_cm3": 4.823, "youngs_modulus_gpa": 20.338, "mean_coordination": 2.68, "mean_bond_length_angstrom": 2.518, "formation_energy_ev_per_atom": -0.077, "bulk_modulus_gpa": 17.143, "shear_modulus_gpa": 7.809, "failures": [], "structure_from_the_learned_potential": {"cubic_cell_side_angstrom": 14.615, "positions_angstrom": {"Ge": [[14.076, 10.807, 0.176], [13.464, 2.051, 0.02], [4.188, 4.054, 10.424], [4.512, 6.781, 6.185], [6.771, 1.276, 2.364], [1.631, 12.056, 2.568], [3.365, 11.697, 11.385], [12.527, 6.022, 8.186], [7.021, 2.159, 9.401], [9.685, 4.499, 8.648], [4.335, 13.956, 14.318], [1.03, 13.592, 9.835], [8.785, 11.622, 3.589], [12.792, 0.979, 3.769], [8.999, 14.096, 11.012], [2.727, 10.219, 14.416], [10.71, 2.125, 13.146], [3.506, 3.263, 1.699], [2.421, 3.214, 12.881], [13.775, 0.412, 6.736], [13.636, 1.29, 11.013], [0.886, 6.67, 5.734], [6.313, 9.921, 12.886], [12.958, 9.224, 5.317], [3.6, 0.627, 4.298], [8.889, 5.366, 13.981], [7.256, 7.723, 0.841], [11.767, 12.035, 6.049], [3.211, 4.265, 3.908], [9.456, 10.956, 11.239], [10.597, 14.416, 3.146], [11.946, 7.57, 12.631], [6.037, 9.307, 4.112]], "Se": [[9.531, 12.469, 9.353], [3.022, 14.075, 10.998], [6.801, 0.401, 10.989], [11.983, 3.896, 9.166], [7.951, 9.868, 0.02], [12.77, 7.289, 0.241], [9.088, 12.666, 12.903], [8.603, 2.961, 13.844], [5.32, 8.17, 2.132], [14.417, 12.981, 1.224], [13.664, 13.444, 11.105], [6.668, 6.265, 13.658], [9.981, 12.559, 1.741], [5.536, 12.165, 12.447], [2.201, 4.597, 0.196], [12.75, 13.206, 7.857], [13.386, 5.538, 5.968], [8.118, 4.054, 10.375], [5.938, 0.965, 4.578], [4.857, 2.735, 8.565], [11.709, 0.408, 14.502], [14.611, 14.301, 4.616], [3.792, 11.909, 1.132], [1.812, 4.208, 10.807], [9.572, 9.414, 3.773], [10.656, 1.24, 10.903], [13.029, 11.311, 4.177], [9.754, 13.235, 5.288], [1.21, 10.983, 12.78], [2.527, 6.016, 7.306], [4.738, 2.885, 12.45], [10.093, 6.172, 12.075], [4.041, 9.028, 5.378], [6.433, 11.676, 3.75], [12.469, 3.717, 13.227], [0.613, 9.004, 6.025]], "Te": [[0.836, 1.282, 8.565], [10.087, 7.012, 8.16], [2.736, 0.764, 1.812], [6.358, 6.587, 8.029], [4.201, 8.419, 13.249], [7.56, 9.233, 10.722], [11.405, 9.844, 7.351], [6.026, 3.516, 1.253], [14.291, 7.594, 9.264], [9.205, 1.974, 3.0], [5.544, 5.174, 4.461], [8.389, 1.146, 7.474], [4.768, 6.634, 10.232], [1.471, 6.069, 3.31], [9.235, 6.317, 1.766], [3.839, 11.016, 8.68], [2.374, 2.52, 5.613], [11.94, 9.368, 1.497], [7.994, 8.44, 5.575], [12.417, 7.379, 3.601], [4.967, 13.161, 7.373], [0.947, 1.048, 13.284], [11.978, 2.086, 5.975], [6.84, 14.024, 0.63], [14.237, 6.64, 11.783], [1.11, 11.462, 8.356], [11.855, 10.059, 11.84], [1.235, 9.402, 1.783], [8.742, 3.65, 6.405], [13.681, 3.001, 2.411], [3.131, 12.819, 5.15]]}}, "structure_relaxed_by_dft": {"cubic_cell_side_angstrom": 14.683, "positions_angstrom": {"Ge": [[13.986, 11.025, 0.276], [13.616, 1.982, 0.048], [4.174, 4.004, 10.502], [4.47, 6.926, 6.274], [6.842, 1.306, 2.333], [1.724, 12.305, 2.476], [3.396, 11.587, 11.372], [12.567, 6.193, 8.281], [7.127, 2.261, 9.458], [9.687, 4.731, 8.697], [4.417, 14.001, 14.232], [0.956, 13.614, 9.948], [8.874, 11.583, 3.569], [12.796, 0.738, 3.809], [9.119, 14.207, 11.08], [2.626, 10.246, 14.492], [10.868, 2.223, 13.191], [3.588, 3.301, 1.752], [2.442, 3.088, 12.984], [13.642, 0.358, 6.928], [13.651, 1.203, 11.193], [0.912, 6.736, 5.751], [6.345, 10.069, 12.957], [12.95, 9.143, 5.186], [3.679, 0.558, 4.237], [9.061, 5.511, 13.926], [7.325, 7.88, 0.766], [12.151, 12.235, 5.925], [3.2, 4.237, 4.019], [9.609, 11.034, 11.36], [10.545, 14.415, 3.241], [12.24, 7.742, 12.779], [6.118, 9.217, 4.144]], "Se": [[9.443, 12.499, 9.45], [3.002, 14.02, 11.03], [6.955, 0.522, 11.101], [11.985, 4.062, 9.201], [7.876, 10.127, 0.125], [13.198, 7.518, 0.222], [9.279, 12.784, 12.984], [8.77, 3.105, 13.892], [5.413, 8.112, 2.113], [14.551, 13.28, 1.27], [13.71, 13.432, 11.31], [6.835, 6.386, 13.629], [10.006, 12.659, 1.734], [5.643, 12.276, 12.353], [2.228, 4.542, 0.201], [12.444, 13.399, 8.075], [13.514, 5.548, 6.104], [8.142, 4.212, 10.415], [6.012, 0.941, 4.549], [4.937, 2.731, 8.63], [11.843, 0.392, 14.425], [14.519, 14.115, 4.855], [3.839, 11.971, 1.007], [1.775, 3.955, 10.88], [9.56, 9.365, 3.713], [10.756, 1.338, 10.907], [12.913, 10.816, 3.475], [9.744, 13.209, 5.24], [0.96, 11.014, 13.031], [2.487, 6.192, 7.424], [4.745, 2.778, 12.519], [10.499, 6.176, 12.156], [3.953, 9.02, 5.146], [6.514, 11.598, 3.827], [12.649, 3.775, 13.44], [0.556, 9.072, 5.888]], "Te": [[0.642, 1.291, 8.712], [10.154, 7.25, 8.234], [2.867, 0.784, 1.731], [6.205, 7.393, 8.125], [4.193, 8.566, 13.184], [7.83, 9.154, 11.024], [11.651, 9.974, 7.261], [6.125, 3.607, 1.309], [14.399, 7.715, 9.315], [9.299, 1.986, 2.944], [5.511, 5.212, 4.644], [8.53, 1.321, 7.513], [4.526, 6.542, 10.425], [1.347, 5.917, 3.348], [9.406, 6.529, 1.631], [3.719, 11.048, 8.5], [2.366, 2.363, 5.607], [11.615, 9.056, 1.863], [7.79, 8.003, 5.718], [12.336, 7.001, 3.855], [4.841, 13.249, 7.348], [1.021, 0.911, 13.433], [12.021, 2.099, 5.907], [6.904, 14.15, 0.566], [14.391, 6.666, 11.791], [0.963, 11.549, 8.391], [12.054, 10.141, 11.692], [1.167, 9.661, 1.925], [8.727, 3.845, 6.475], [13.778, 2.75, 2.507], [3.174, 12.798, 5.003]]}}, "run_times": ["melt and quench on a learned NEP in LAMMPS, and an anneal on PET-MAD-S 1.6, 6 runs (100 atoms): 972 to 1,108 s each on 4 vCPUs (AMD EPYC, Intel Xeon).", "r²SCAN+rVV10 relaxation in VASP, 6 runs (100 atoms): 653 to 1,612 s each on 16 vCPUs (AMD EPYC, Intel Xeon).", "r²SCAN response to a field in VASP, with no result: 7,914 s on 16 vCPUs (AMD EPYC).", "r²SCAN+rVV10 elastic constants in VASP, 6 runs (100 atoms): 889 to 1,703 s each on 16 vCPUs (AMD EPYC).", "HSE06 levels in VASP, 4 runs (100 atoms): 177 to 363 s each on 16 vCPUs (AMD EPYC, Intel Xeon).", "r²SCAN optical spectrum in VASP, 4 runs (100 atoms): 346 to 1,054 s each on 16 vCPUs (AMD EPYC, Intel Xeon).", "r²SCAN response to a field in VASP, 3 runs (100 atoms): 2,508 to 4,986 s each on 16 vCPUs (AMD EPYC).", "r²SCAN+rVV10 force constants in VASP, 3 runs (100 atoms): 686 to 1,226 s each on 16 vCPUs (AMD EPYC, Intel Xeon)."]}